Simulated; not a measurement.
{"formula": "KEuPSe4", "space_group": "P2_1/m", "property": "relaxed structure and ground state", "method": {"name": "PBE", "program": "dft", "in_general": "The crystal is relaxed with density functional theory in a plane-wave PAW code, using PBE, a GGA functional, with spin. DFT starts from a learned potential's guess (PET-MAD or PET-OMat) where that lies near the starting structure, and from the starting structure too where the guess goes far. A few collinear magnetic orders are tried wherever a moment survives, and the relaxation keeps the starting symmetry unless such an order lowers it. All this is at 0 K, for perfectly ordered crystals, without zero-point energy, spin–orbit coupling, a Hubbard U or long-range dispersion forces.", "caveats": ["The ground state's runs didn't search the filling of the open d or f shell, so a state of lower energy, perhaps with a gap, may have been missed."]}, "caution": "Some of these results are doubtful; see the notes after them.", "structure": {"cell": {"a": 6.936, "b": 6.981, "c": 9.265, "beta": 107.3}, "sites": [["K", "2e", 0.2495, 0.25, 0.4378], ["Eu", "2e", 0.2672, 0.25, 0.9507], ["P", "2e", 0.7047, 0.25, 0.8133], ["Se", "2e", 0.8825, 0.25, 0.0576], ["Se", "2e", 0.9019, 0.25, 0.6626], ["Se", "4f", 0.497, 0.5038, 0.7705]], "relaxed_in": "PBE", "starting_structure": "a measured one from the Crystallography Open Database", "before_relaxation": {"space_group": "P2_1/m", "cell": {"a": 6.847, "b": 6.952, "c": 9.044, "beta": 107.68}, "sites": [["K", "2e", 0.2265, 0.25, 0.4305], ["Eu", "2e", 0.2713, 0.25, 0.9525], ["P", "2e", 0.6985, 0.25, 0.8037], ["Se", "2e", 0.8702, 0.25, 0.0529], ["Se", "2e", 0.9007, 0.25, 0.655], ["Se", "4f", 0.4951, 0.5018, 0.7558]]}}, "values": {"volume_Å3_per_atom": 30.59, "density_g_per_cm3": 4.17, "formation_energy_eV_per_atom": -0.992, "band_gap_eV": 0.07, "least_direct_gap_eV": 0.07, "magnetic_order": "antiferromagnetic", "net_spin_moment_μB_per_formula_unit": 0.0, "largest_atomic_spin_moment_μB": 6.78}, "measured": ["Measured at 173 K: a = 6.847 Å, b = 6.952 Å, c = 9.044 Å and β = 107.68° (Aitken et al., Inorganic Chemistry, 2000; COD 4320829). The relaxed volume is 4.4% larger. In the measured cell, the relaxed fractional coordinates put every atom within 0.16 Å of its measured place."], "notes_on_the_results": {"notes": ["Relaxed KEuPSe₄: space group P2_1/m, 14 atoms in the primitive cell, 30.59 Å³ per atom, 4.17 g/cm³", "Neighbours: K has 8 Se at 3.43 to 3.68 Å [1 more Se at 4.38 Å]. Eu has 8 Se (6 at 3.09 to 3.17 and 2 at 3.64 Å) [1 more Se at 4.08 Å]. P has 4 Se (2 at 2.23 and 2 at 2.24 Å). Se1 has 1 P at 2.23 Å, 3 Eu (1 at 3.11 and 2 at 3.64 Å) and 1 K at 3.68 Å. Se2 has 1 P at 2.23 Å, 1 Eu at 3.09 Å and 3 K (1 at 3.62 and 2 at 3.68 Å). Se3 has 1 P at 2.24 Å, 2 Eu at 3.13 and 3.17 Å and 2 K at 3.43 and 3.53 Å. The shortest Eu–P distance is 3.62 Å and K–P 3.94 Å.", "DFT ends in this structure both from the starting structure and from a learned potential's guess.", "Formation energy: −0.992 eV per atom, from bcc K (space group Im-3m), bcc Eu (space group Im-3m, antiferromagnetic in PBE), black P (space group Cmce; measured enthalpies usually start from red P or else from white P, which lies higher) and trigonal Se (space group P3_121).", "Magnetism: undecided, since the lowest states are too close to rank with confidence. One has a net moment of 7.0 μB per formula unit, and the results here are for another, which is antiferromagnetic, with no net moment. Spins are opposed in half of the Eu–Eu pairs at 4.66 Å and in half at 5.36 Å. The spins form alternating (110) layers, 4.8 Å apart. The pairs that Se bridges at over 140° are Eu–Se–Eu at 6.94 Å (149°) and 6.98 Å (147°), all opposed. The moments within atomic spheres, whose radii are about 0.4 of each atom's shortest bond and so grow with it, are Eu ±6.78 μB.", "This is the lowest state found from ten collinear starts. On the structure relaxed from parallel spins, rougher runs with fewer k-points give the states these energies in meV per Eu, by the share of Eu–Eu pairs that are opposed: this order (half at 4.66 Å, half at 5.36 Å, all at 6.94 Å, all at 6.98 Å and half at 8.79 Å), −1.5; none at 4.66 Å, all at 5.36 Å, all at 6.94 Å, none at 6.98 Å and all at 8.79 Å, −1.4; half at 4.66 Å, half at 5.36 Å, none at 6.94 Å, all at 6.98 Å and half at 8.79 Å, −1.2; none at 4.66 Å, all at 5.36 Å, all at 6.94 Å, none at 6.98 Å and none at 8.79 Å, −0.6; parallel, 0. With the full k-points, and relaxed only where that promised a gain, this state lies 1.5 meV per Eu below parallel spins. Relaxing this order promised next to no gain, so its structure is the one to which the parallel start relaxed. The list leaves out further states, from +0.2 up.", "Band gap (PBE): 0.07 eV, direct. That is in the zone of the magnetic cell, which is twice as large as the crystal's primitive cell and folds its bands. But PBE puts europium's filled 4f states too high, so the real gap may be much wider."], "on_the_method": {"caveats": ["Band gap (PBE): 0.07 eV, direct. That is in the zone of the magnetic cell, which is twice as large as the crystal's primitive cell and folds its bands. But PBE puts europium's filled 4f states too high, so the real gap may be much wider."]}}, "run_times": {"this_calculation": ["PBE single point, 2 runs (14 atoms, 24 k-points, spin-polarised): 28 s each on 4 vCPUs (Intel Xeon).", "PBE single point, 16 runs (spin-polarised): from 10 s (14 atoms, 80 k-points, light settings) to 2.1 min (28 atoms, 112 k-points) on 16 vCPUs, summing to 10 min.", "PBE relaxation, 3 runs (14 atoms, spin-polarised): from 17 s (36 k-points, 6 steps) to 58 s (96 k-points, 7 steps) on 16 vCPUs (AMD EPYC), summing to 97 s.", "PBE single point with band energies, 2 runs (28 atoms, 112 k-points, spin-polarised): 2.4 min (bands at 178 k-points) and 2.7 min (bands at 14 k-points) on 16 vCPUs.", "Together these used 4.5 vCPU-hours."]}}